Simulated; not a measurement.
{"formula": "YTiBO5", "space_group": "C2/c", "property": "band gap under pressure", "method": {"name": "r²SCAN, from cells of slightly less and more volume with the shape and atoms relaxed, at 0 K", "program": "dft", "known_error": "In our tests of r²SCAN on nine mostly stiff crystals without moments, the gap's dE/d ln V was on average 1.0 eV from the measured one and its dE/dP 7 meV per GPa, though a soft crystal's error per GPa can be many times that."}, "notes": ["The remaining notes are on the crystal's structure and ground state.", "In a wide-gap oxide of Ti, V, Nb, Ta, Mo or W, the gap in r²SCAN is typically 0 to 15% below the measured edge of absorption, by our tests."], "caution": "Some of these results are doubtful; see the notes after them.", "structure": {"cell": {"a": 6.247, "b": 8.375, "c": 6.775, "beta": 112.21}, "sites": [["Y", "4e", 0, 0.3424, 0.25], ["Ti", "4a", 0, 0, 0], ["B", "4e", 0, 0.6815, 0.25], ["O", "4e", 0, 0.0827, 0.25], ["O", "8f", 0.1044, 0.2181, 0.6277], ["O", "8f", 0.1717, 0.4279, 0.909]], "relaxed_in": "r²SCAN", "starting_structure": "a calculated one from the Alexandria database"}, "values": {"gap_slope_with_pressure_meV_per_GPa": 16.2, "gap_slope_with_log_volume_eV": -2.94, "least_direct_gap_slope_with_log_volume_eV": -2.3, "hydrostatic_bulk_modulus_GPa": 181}, "ground_state": {"method": "r²SCAN", "program": "dft", "energy_above_hull_meV_per_atom": 79, "band_gap_eV": 3.17, "magnetic_order": "none"}, "notes_on_the_results": {"notes": ["With 2% less and more volume (steps of 0.02 in ln V), and the shape and atoms relaxed, the pressure changes by +3.78 and −3.48 GPa, which is a bulk modulus of 181 GPa. Each 1% of volume changes a by 0.44%, b by 0.19% and c by 0.46%, and the angles too.", "The r²SCAN gap changes by +59 meV when squeezed and by −59 meV when stretched, so dE/d ln V is −2.94 eV and dE/dP is 16.2 meV per GPa.", "The least direct gap changes by +45 meV when squeezed and by −47 meV when stretched, so its dE/d ln V is −2.30 eV and its dE/dP is 12.7 meV per GPa.", "A small strain leads to a lower energy, so the structure may be unstable, and these results are for it with its symmetry kept."]}, "run_times": {"this_property": ["r²SCAN relaxation in a fixed cell, 7 runs (16 atoms, 245 k-points): from 9 s (3 steps) to 17 s (5 steps) on 16 vCPUs, summing to 93 s.", "r²SCAN single point with band energies, 3 runs (16 atoms, 63 k-points, bands at 57 k-points): 9 to 10 s each on 4 vCPUs (AMD EPYC), summing to 29 s.", "Together these used 27 vCPU-minutes."]}}